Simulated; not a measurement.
{"property": "hyperfine couplings of a paramagnetic defect, as ESR and ENDOR would see them", "host": "silicon", "formula": "Si", "defect": "Au on a site of Si next to In on a site of Si", "symbol": "Au_Si–In_Si", "charge": 0, "spin_S": "1", "method": "Every coupling is calculated by DFT, and not measured, in the plane-wave PAW program VASP 6.6.1 (a patched build), with the tensors as in Szász, Hornos, Marsman and Gali (Phys. Rev. B 88, 075202). Each is under its method's name: the screened hybrid HSE06; DD-PBE0, an unscreened hybrid with a share of 1/ε∞ = 0.089 of exact exchange (with ε∞ from HSE06 in our DFT code); the meta-GGA r²SCAN; or the GGA PBEsol. With less exact exchange a trapped carrier tends to spread further. The cell has 216 sites, on r²SCAN's lattice from our DFT code, with the Γ point alone, a cutoff of 400 eV and the PAW files Au, In and Si_GW. The starting structure and the spin came from an earlier search over sites, shapes and spins, in r²SCAN and HSE06 in our DFT code. HSE06 relaxed it at that spin, aiming at forces under 0.05 eV/Å. Each method was then made self-consistent at that one structure and spin, from HSE06's orbitals. To show the one k-point's error, which is probably smaller in the hybrids, PBEsol was also run on a 2×2×2 Monkhorst–Pack mesh. The contact term includes VASP's perturbative term for the core's polarisation at Au, which VASP finds with a GGA's potential in every method. It leaves out the frozen core's polarisation at In and Si. No quadrupole coupling is given for In and Au, as the field gradient there depends too much on the PAW file or on spin–orbit coupling. No zero-field splitting is given, since this method can't give one for spins on heavier atoms or on separate anions. The calculation is scalar-relativistic, with no spin–orbit coupling, and so has no g shift and no orbital term. It has no vibrations either. Nuclear spins, moments and abundances are from EasySpin's table, after Stone (IAEA INDC(NDS)-0658 and 0650).", "lab_check": "For transition-metal guests' own nuclei, the method missed its check against 28 measured couplings: HSE06's median error in a coupling's size was 39%, with 8 within 30%. DD-PBE0's was 39%, r²SCAN's 51% and PBEsol's 48%. Even the 16 d³ and d⁵ ions of V to Fe, which have little orbital moment, were all too small in size in HSE06, by 30 to 57%. The 5 d⁷ and d⁸ ions of Co, Ni and Cu, whose orbital term is left out, were all too large, by 15 to 216%. For nuclei other than transition-metal guests' own, the method passed its check against 73 measured couplings of 45 centres: HSE06's median error in a coupling's size was 7%, with 65 within 30%. DD-PBE0's was 7%, r²SCAN's 10% and PBEsol's 19%. HSE06's median error in 16 measured quadrupole couplings' sizes was 8%, and 58 of 71 centres had the point group of their source's model. Signs weren't checked, and many of the measured values were read from abstracts or from others' tables. Another 8 measured centres have no finished calculation.", "known_error": "In tests in HSE06 on a few centres, the largest coupling of the atom with the most spin changed by up to 7% in a cell twice as large (5 centres, in SiC, AlN, Si₃N₄ and HfO₂), by up to 3% with a higher cutoff and finer grids (9 centres), and by under 1% when relaxed further (10). In the first two of those tests, weaker couplings changed by up to 11% and 6%. All of those were at the Γ point. For five more centres in smaller cells of InGaZnO₄, In₂O₃ and ZnO, three of them at a mean-value point, the higher cutoff and finer grids changed none by over 4%. In narrower gaps the spin reaches further, and the errors are larger: for Se⁺ in Si, in PBEsol, 512 sites on a mesh changed the nearest Si's coupling by about 20%, and a weaker one by over a factor of two. Each PAW file was tested on a few small radicals or free ions, against all-electron X2C in PySCF in the same functional, with the coupling's operator by our own code. Each isotope below has VASP's error in a for the worst test with s-like spin, and for the worst with pure p or d spin, whose a comes from polarisation alone, where there was such a test. Those errors are percentages of the all-electron HSE06 value, and a positive one lies on the side away from zero. With p or d spin, much of r²SCAN's and PBEsol's difference from HSE06 in a is this error in the core's treatment, so b and the atoms' spins compare the functionals more fairly. The field gradients weren't tested in that way. Quadrupole couplings of B, Zn, Ga, Ge and In may be somewhat off. Searching 61 defects again, with three times the random moves, found a lower state at 7 of their 183 stable charges (4%).", "definitions": "Couplings are for H = S·A·I, with the state's whole spin S, and include the sign of the isotope's magnetic moment. The isotropic part a is the contact term. The axial part b is half of the dipolar principal value of largest size, so an axial tensor has a + 2b along its axis and a − b across it. At g = 2, 28.0 MHz splits a line by 1 mT. Vzz is the electric field gradient's principal value of largest size, and η is |Vxx − Vyy|/|Vzz|. In the methods other than HSE06, b and Vzz are from the principal values whose axes lie nearest to HSE06's. An atom's spin is the net spin, in electrons, of all the space that is nearer to it than to any other atom, so a vacancy's is shared among its neighbours. The parts by angular momentum are those within its PAW sphere, which misses much of a diffuse orbital and can take in some of a neighbour's. Places are in Å from the defect's middle. They and the axes are in the Cartesian frame of the primitive cell below. A small v is a vacancy.", "notes": ["Another state, with S = 0, was relaxed too, and in HSE06 lies 0.01 eV above this one, which is too close to tell which is the ground state.", "In PBEsol on the mesh a level is partly filled, or a filled one lies above an empty one, so there the state isn't a gapped ground state at this spin.", "Spin lies in the d shell of Au. Except in high-spin d⁵ and octahedral d³, the missing orbital term can change its couplings by up to a factor of three, or even their sign."], "structure_in_HSE06": {"in_words": "One Au lies 0.36 Å from a 4-fold site of Si, with 3 Si at 2.40 to 2.41 Å and 1 In at 2.75 Å. One In lies on a 4-fold site of Si, with 3 Si at 2.54 Å and 1 Au at 2.75 Å. Those two atoms are 2.75 Å apart.", "atoms_as_element_x_y_z_spin": ["Au 0.79 0.79 0.80 0.31", "In -0.79 -0.79 -0.80 0.02", "Si 2.01 -0.90 1.99 0.25", "Si -0.90 2.01 2.00 0.25", "Si 2.00 2.00 -0.89 0.25", "Si 0.75 -2.21 -2.22 0.04", "Si -2.21 0.75 -2.22 0.04", "Si -2.22 -2.22 0.75 0.04"]}, "spin_on_all_atoms_by_element": {"HSE06": {"Au": 0.31, "In": 0.01, "Si": 1.68}, "DD-PBE0": {"Au": 0.28, "In": 0.02, "Si": 1.7}, "r²SCAN": {"Au": 0.28, "In": 0.02, "Si": 1.7}, "PBEsol": {"Au": 0.25, "In": 0.03, "Si": 1.72}, "PBEsol on the mesh": {"Au": 0.27, "In": 0.03, "Si": 1.71}}, "isotopes": {"¹¹⁵In": {"I": "9/2", "γ/2π_MHz/T": 9.386, "Q_barn": 0.77, "natural_abundance_percent": 95.71, "tests_on_radicals": {"with s-like spin": {"all_electron_a_in_HSE06_MHz": 3007, "VASP's_error_percent": {"HSE06": -1, "r²SCAN": 1, "PBEsol": 4}}, "with pure p spin": {"all_electron_a_in_HSE06_MHz": -489, "VASP's_error_percent": {"HSE06": 8, "r²SCAN": 53, "PBEsol": 2}}, "VASP's_error_in_b_in_HSE06_percent": 2}}, "¹⁹⁷Au": {"I": "3/2", "γ/2π_MHz/T": 0.741, "Q_barn": 0.547, "natural_abundance_percent": 100.0, "tests_on_radicals": {"with pure d spin": {"all_electron_a_in_HSE06_MHz": -179, "VASP's_error_percent": {"HSE06": -9, "PBEsol": 14}}, "with s-like spin": {"all_electron_a_in_HSE06_MHz": 2786, "VASP's_error_percent": {"HSE06": 5, "r²SCAN": 8, "PBEsol": 12}}, "VASP's_error_in_b_in_HSE06_percent": 25}}, "²⁹Si": {"I": "1/2", "γ/2π_MHz/T": -8.465, "natural_abundance_percent": 4.6832, "tests_on_radicals": {"with s-like spin": {"all_electron_a_in_HSE06_MHz": -416, "VASP's_error_percent": {"HSE06": 1, "r²SCAN": -5, "PBEsol": 2}}, "with pure p spin": {"all_electron_a_in_HSE06_MHz": -145, "VASP's_error_percent": {"HSE06": 3, "r²SCAN": -15, "PBEsol": 8}}, "VASP's_error_in_b_in_HSE06_percent": -1}}}, "about_the_shells": "No symmetry was imposed on the runs. The approximate point group has those of the crystal's operations that keep the nearby atoms within 0.07 Å (0.2 Å in a flexible network, if its bonds match), and the main spins and their couplings within 15%, in HSE06 or on a mesh if one was run. Spins and tensors are averaged over it, since the supercell and its k-point often have less symmetry than the defect. Where they split like nuclei by more than that, the group found is too low. A shell is the nuclei of one element that lie about as far from the defect's middle and whose principal values match within about 5% of the largest, by symmetry or by chance. Its values are their mean, and its place, neighbours and axis are those of one of them. Only the defect's own atoms, those with the most spin and the most strongly coupled are given, and none that lies nearly as close to the defect's image in the next cell. The values are for one frozen structure, whose spin can be gathered on fewer atoms than ESR finds. A real centre that hops or tunnels between like distortions shows their average, and one on another of the host's sites may differ.", "approximate_point_group": "C3v", "shells": [{"nucleus": "¹¹⁵In", "count": 1, "role": "the defect's own", "place_Å": "-0.79 -0.79 -0.80", "from_the_nearest_atom_with_the_most_spin_Å": 2.75, "neighbours": "3 Si at 2.54 Å and 1 Au at 2.75 Å", "spin_on_each_atom": {"HSE06": 0.015, "DD-PBE0": 0.023, "r²SCAN": 0.02, "PBEsol": 0.031, "PBEsol on the mesh": 0.03}, "spin_in_its_sphere_in_HSE06": {"s": -0.004, "p": 0.017, "d": 0.018}, "isotropic_a_MHz": {"HSE06": -59.8, "DD-PBE0": -50.6, "r²SCAN": -56.3, "PBEsol": -34.2, "PBEsol on the mesh": -33.8}, "axial_b_MHz": {"HSE06": -4.18, "DD-PBE0": -4.5, "r²SCAN": -4.3, "PBEsol": -5.01, "PBEsol on the mesh": -4.32}, "principal_values_in_HSE06_MHz": [-68.2, -55.7, -55.7], "axis_of_b_in_HSE06": "0.58 0.58 0.58"}, {"nucleus": "¹⁹⁷Au", "count": 1, "role": "the defect's own and the one with the most spin in HSE06", "place_Å": "0.79 0.79 0.80", "neighbours": "3 Si at 2.40 to 2.41 Å and 1 In at 2.75 Å", "spin_on_each_atom": {"HSE06": 0.307, "DD-PBE0": 0.281, "r²SCAN": 0.282, "PBEsol": 0.249, "PBEsol on the mesh": 0.265}, "spin_in_its_sphere_in_HSE06": {"s": -0.008, "p": 0.162, "d": 0.054}, "isotropic_a_MHz": {"HSE06": -44.7, "DD-PBE0": -31.4, "r²SCAN": -44.2, "PBEsol": -15.5, "PBEsol on the mesh": -17.5}, "core's_part_of_a_in_HSE06_MHz": -2.54, "axial_b_MHz": {"HSE06": -10.6, "DD-PBE0": -9.34, "r²SCAN": -9.54, "PBEsol": -7.95, "PBEsol on the mesh": -8.43}, "principal_values_in_HSE06_MHz": [-65.8, -34.1, -34.1], "axis_of_b_in_HSE06": "0.58 0.58 0.58"}, {"nucleus": "²⁹Si", "count": 3, "place_Å": "-0.90 2.01 2.00", "from_the_nearest_atom_with_the_most_spin_Å": 2.4, "neighbours": "3 Si at 2.34 to 2.36 Å and 1 Au at 2.40 Å", "spin_on_each_atom": {"HSE06": 0.248, "DD-PBE0": 0.22, "r²SCAN": 0.226, "PBEsol": 0.188, "PBEsol on the mesh": 0.198}, "spin_in_its_sphere_in_HSE06": {"s": 0.01, "p": 0.093, "d": 0.004}, "isotropic_a_MHz": {"HSE06": -36.8, "DD-PBE0": -30.8, "r²SCAN": -37.4, "PBEsol": -27.8, "PBEsol on the mesh": -33.0}, "axial_b_MHz": {"HSE06": -15.1, "DD-PBE0": -13.3, "r²SCAN": -13.7, "PBEsol": -11.0, "PBEsol on the mesh": -11.5}, "principal_values_in_HSE06_MHz": [-67.0, -21.9, -21.5], "axis_of_b_in_HSE06": "0.62 -0.56 -0.56"}, {"nucleus": "²⁹Si", "count": 6, "place_Å": "-3.52 4.70 1.95", "from_the_nearest_atom_with_the_most_spin_Å": 5.93, "neighbours": "4 Si at 2.35 to 2.36 Å", "spin_on_each_atom": {"HSE06": 0.03, "DD-PBE0": 0.029, "r²SCAN": 0.03, "PBEsol": 0.028, "PBEsol on the mesh": 0.029}, "spin_in_its_sphere_in_HSE06": {"s": 0.002, "p": 0.012, "d": 0.001}, "isotropic_a_MHz": {"HSE06": -8.17, "DD-PBE0": -7.58, "r²SCAN": -9.65, "PBEsol": -7.61, "PBEsol on the mesh": -10.2}, "axial_b_MHz": {"HSE06": -2.09, "DD-PBE0": -2.02, "r²SCAN": -2.07, "PBEsol": -1.88, "PBEsol on the mesh": -1.82}, "principal_values_in_HSE06_MHz": [-12.4, -6.18, -5.96], "axis_of_b_in_HSE06": "-0.61 0.62 0.49"}, {"nucleus": "²⁹Si", "count": 3, "place_Å": "0.75 -2.21 -2.22", "from_the_nearest_atom_with_the_most_spin_Å": 4.26, "neighbours": "3 Si at 2.33 to 2.35 Å and 1 In at 2.54 Å", "spin_on_each_atom": {"HSE06": 0.039, "DD-PBE0": 0.043, "r²SCAN": 0.043, "PBEsol": 0.044, "PBEsol on the mesh": 0.044}, "spin_in_its_sphere_in_HSE06": {"s": 0.002, "p": 0.017}, "isotropic_a_MHz": {"HSE06": -6.07, "DD-PBE0": -5.46, "r²SCAN": -7.59, "PBEsol": -5.22, "PBEsol on the mesh": -6.89}, "axial_b_MHz": {"HSE06": -2.76, "DD-PBE0": -2.93, "r²SCAN": -2.91, "PBEsol": -2.98, "PBEsol on the mesh": -2.88}, "principal_values_in_HSE06_MHz": [-11.6, -3.4, -3.23], "axis_of_b_in_HSE06": "0.61 -0.56 -0.56"}, {"nucleus": "²⁹Si", "count": 3, "place_Å": "4.68 4.68 -0.79", "from_the_nearest_atom_with_the_most_spin_Å": 5.72, "neighbours": "4 Si at 2.35 to 2.36 Å", "spin_on_each_atom": {"HSE06": 0.021, "DD-PBE0": 0.021, "r²SCAN": 0.021, "PBEsol": 0.02, "PBEsol on the mesh": 0.021}, "spin_in_its_sphere_in_HSE06": {"s": 0.001, "p": 0.009, "d": 0.001}, "isotropic_a_MHz": {"HSE06": -5.95, "DD-PBE0": -5.36, "r²SCAN": -6.72, "PBEsol": -5.15, "PBEsol on the mesh": -7.13}, "axial_b_MHz": {"HSE06": -1.53, "DD-PBE0": -1.47, "r²SCAN": -1.5, "PBEsol": -1.38, "PBEsol on the mesh": -1.32}, "principal_values_in_HSE06_MHz": [-9.01, -4.51, -4.33], "axis_of_b_in_HSE06": "0.59 0.59 -0.55"}, {"nucleus": "²⁹Si", "count": 6, "place_Å": "-2.18 3.35 0.57", "from_the_nearest_atom_with_the_most_spin_Å": 3.93, "neighbours": "4 Si at 2.34 to 2.36 Å", "spin_on_each_atom": {"HSE06": 0.034, "DD-PBE0": 0.034, "r²SCAN": 0.032, "PBEsol": 0.034, "PBEsol on the mesh": 0.035}, "spin_in_its_sphere_in_HSE06": {"s": 0.001, "p": 0.01, "d": 0.003}, "isotropic_a_MHz": {"HSE06": -2.81, "DD-PBE0": -2.76, "r²SCAN": -5.18, "PBEsol": -3.41, "PBEsol on the mesh": -5.05}, "axial_b_MHz": {"HSE06": -1.9, "DD-PBE0": -1.81, "r²SCAN": -1.81, "PBEsol": -1.66, "PBEsol on the mesh": -1.63}, "principal_values_in_HSE06_MHz": [-6.62, -1.0, -0.82], "axis_of_b_in_HSE06": "0.68 -0.62 0.39"}, {"nucleus": "²⁹Si", "count": 6, "place_Å": "-4.87 6.05 0.58", "from_the_nearest_atom_with_the_most_spin_Å": 7.73, "neighbours": "4 Si at 2.35 to 2.36 Å", "spin_on_each_atom": {"HSE06": 0.012, "DD-PBE0": 0.013, "r²SCAN": 0.013, "PBEsol": 0.013, "PBEsol on the mesh": 0.013}, "spin_in_its_sphere_in_HSE06": {"s": 0.001, "p": 0.005, "d": 0.001}, "isotropic_a_MHz": {"HSE06": -2.75, "DD-PBE0": -2.65, "r²SCAN": -3.58, "PBEsol": -2.83, "PBEsol on the mesh": -4.61}, "axial_b_MHz": {"HSE06": -0.9, "DD-PBE0": -0.92, "r²SCAN": -0.94, "PBEsol": -0.93, "PBEsol on the mesh": -0.73}, "principal_values_in_HSE06_MHz": [-4.56, -1.91, -1.79], "axis_of_b_in_HSE06": "0.68 -0.67 0.30"}], "agreement_between_methods": {"about": "Each is against HSE06. The overlap is 1 − Σ|s − s′|/Σ(|s| + |s′|) over all atoms, and is 1 where their spins are the same. The counts and the mean are over the shells above that have a principal value of 5 MHz or more in HSE06, and the mean is of the changes' sizes, in the principal value whose axis lies nearest to that of HSE06's largest.", "DD-PBE0": {"overlap_of_the_atoms'_spins": 0.94, "shells_with_the_same_sign_of_a": "7 of 7", "same_strongest_shell": true, "mean_change_in_the_largest_principal_value_percent": 10}, "r²SCAN": {"overlap_of_the_atoms'_spins": 0.95, "shells_with_the_same_sign_of_a": "7 of 7", "same_strongest_shell": true, "mean_change_in_the_largest_principal_value_percent": 12}, "PBEsol": {"overlap_of_the_atoms'_spins": 0.88, "shells_with_the_same_sign_of_a": "7 of 7", "same_strongest_shell": false, "mean_change_in_the_largest_principal_value_percent": 20}}, "host_crystal": {"space_group": "Fd-3m", "primitive_cell_Å": ["0.0000 2.7221 -2.7221", "-2.7221 -2.7221 0.0000", "0.0000 2.7221 2.7221"], "supercell_matrix": [[-3, -6, -3], [-3, 0, 3], [-3, 0, -3]], "nearest_image_Å": 16.3}, "run_times": ["a rough start in PBEsol or PBEsol+U, an HSE06 relaxation, and the couplings in HSE06 and then in the three other methods, and in PBEsol on a mesh, in VASP (216 atoms): 5,385 s on 32 vCPUs (Intel Xeon).", "a rough start in PBEsol or PBEsol+U and an HSE06 relaxation of the other state, in VASP (216 atoms): 2,863 s on 32 vCPUs (AMD EPYC)."]}